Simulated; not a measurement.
{"formula": "MnPd8Al2", "space_group": "C2/m", "property": "plasma frequency and Fermi velocity", "method": {"name": "r²SCAN", "program": "The DFT code and BoltzTraP2 26.3.1", "known_error": "In our tests on 28 metals, its plasma frequencies missed the measured ones by 13% in the median and were mostly too high, most of all in the magnets Fe and FeSn, at 1.7 and 2.6 times the measured."}, "notes": ["BoltzTraP2 interpolated the bands from 10704 irreducible k-points. The sums over the Fermi surface are at 300 K, without spin–orbit coupling. The plasma frequency is Drude's, unscreened. All electrons are taken to have one mean free path λ, which isn't calculated. Correlations that make electrons heavier are left out.", "These are the figures of the magnetic order that is given, and can change much with that order.", "The remaining notes are on the crystal's structure and ground state.", "r²SCAN can give a metal moments that are too large, or that the real one lacks, and can choose the wrong order."], "values": {"plasma_frequency_eV": 4.07, "rms_fermi_velocity_1e5_m_per_s": 4.84, "resistivity_times_mean_free_path_1e-16_ohm_m2": 16.0, "lowest_plasma_frequency_eV": 3.78, "highest_plasma_frequency_eV": 4.51, "resistivity_times_mean_free_path_along_best_axis_1e-16_ohm_m2": 13.9, "resistivity_times_mean_free_path_along_worst_axis_1e-16_ohm_m2": 18.6}, "structure": {"cell": {"a": 13.531, "b": 4.057, "c": 6.243, "beta": 109.61}, "sites": [["Mn", "2a", 0, 0, 0], ["Pd", "4i", 0.1051, 0, 0.4675], ["Pd", "4i", 0.1777, 0, 0.9301], ["Pd", "4i", 0.3473, 0, 0.7842], ["Pd", "4i", 0.4585, 0, 0.27], ["Al", "4i", 0.2812, 0, 0.3438]], "relaxed_in": "r²SCAN", "starting_structure": "a calculated one from the Alexandria database"}, "ground_state": {"method": "r²SCAN", "program": "dft", "energy_above_hull_meV_per_atom": 24, "magnetic_order": "antiferromagnetic"}, "notes_on_the_results": {"notes": ["The plasma frequency is 4.51 eV at 2° from a, 3.87 at 2° from the normal to the ab plane and 3.78 along b, with a root mean square of 4.07. On their own k-mesh, these sums have 0.40 states per eV and atom at the Fermi level.", "The resistivity times λ is 13.9 × 10⁻¹⁶ Ω m² at 20° from a, 16.2 along b and 18.6 at 20° from the normal to the ab plane, with a harmonic mean of 16.0."]}, "run_times": {"this_property": ["r²SCAN single point with band energies, 79 runs (22 atoms, 288 k-points, spin-polarised): from 53 s (bands at 69 k-points) to 2.5 min (bands at 221 k-points) on 16 vCPUs (AMD EPYC), summing to 2.4 h.", "BoltzTraP2, band interpolation and Boltzmann transport, 4 runs (22 atoms, 20 bands): from 5 s (69 irreducible k-points) to 13 s (1,326 irreducible k-points) on 4 vCPUs, summing to 31 s.", "BoltzTraP2, band interpolation and Boltzmann transport, 2 runs (22 atoms, 20 bands): 59 s (3,886 irreducible k-points) and 5.3 min (10,704 irreducible k-points) on 32 vCPUs (AMD EPYC).", "Together these used 41 vCPU-hours."]}}